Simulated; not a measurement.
{"formula": "CeS", "space_group": "Fm-3m", "property": "optical response and colour of a metal", "method": {"name": "r²SCAN", "program": "dft", "known_error": "In our tests on 21 metals, its reflectance near 633 nm missed the measured one by 4 percentage points in the median, but by 19 to 28 in copper, TiN and AuAl₂, and in an earlier test by 38 in VN."}, "notes": ["The spectrum is that of independent particles, without local fields or spin–orbit coupling. The free electrons' damping isn't calculated, but taken as 0.1 eV. The transitions between bands are smeared by 0.1 eV, and their lifetimes, which would smooth peaks and dips, are left out.", "A reflectance is a flat surface's at normal incidence, and the colour is that of its mirror reflection in daylight. They and ε are means over polarisations. The film is free-standing and has that mean ε, and the sunlight is AM1.5G. The sphere is far smaller than the wavelength, and a value for a range is a mean over photon energy. The dip is the lowest clear local minimum from 390 to 750 nm, and its place is only rough.", "The lowest plasmon is taken as the first energy at which ε₁ rises through zero with an ε₂ under 2, or under 5 if that zero is sharp. The strongest peak of energy loss can lie far higher.", "The remaining notes are on the crystal's structure and ground state.", "r²SCAN leaves the 4f electron of trivalent Ce at the Fermi level, which can make an insulator a metal. A partly filled 4f shell has several states in r²SCAN, and a calculation can end in one that is up to 0.1 eV per atom above the lowest.", "r²SCAN can give a metal moments that are too large, or that the real one lacks, and can choose the wrong order."], "caution": "Some of these results are doubtful; see the notes after them.", "values": {"unscreened_plasma_energy_of_free_electrons_eV": 3.82, "polarisation_of_plasmon_and_onset": "in the direction in which the crystal conducts best", "lowest_plasmon_eV": 3.11, "interband_onset_eV": null, "width_of_clear_window_above_plasmon_eV": 0.0, "reflectance_percent": {"450 nm": 43, "550 nm": 51, "633 nm": 46, "650 nm": 43}, "permittivity_at_633_nm": {"ε1": -1.9, "ε2": 9.2}, "dip_in_reflectance": {"wavelength_nm": 670, "reflectance_percent": 42}, "interband_ε2": {"0.5 eV": 37, "0.75 eV": 38, "1 eV": 19, "1.25 eV": 14, "1.5 eV": 6.5, "2 eV": 9.3, "3 eV": 1.8, "5 eV": 4.8}, "plasmonic_quality_−ε1/ε2_at_633_nm": 0.21, "colour_CIELAB": {"L*": 76, "a*": -1, "b*": 8, "C*": 8}, "sunlight_absorbed_by_an_opaque_piece_percent": 43, "daylight_through_a_10_nm_film_percent": 53, "width_of_hyperbolic_range_eV": null, "absorption_of_a_small_sphere_in_water_um2_per_um3": {"400 to 700 nm": 47, "700 to 1350 nm": 12}, "mean_interband_ε2_from_800_to_2500_nm": 22}, "measured": ["Measured: plasma energy 4.83 eV (single crystal, unscreened, from low-energy Drude fit, reflectivity)."], "structure": {"cell": {"a": 5.808}, "sites": [["Ce", "4a", 0, 0, 0], ["S", "4b", 0.5, 0.5, 0.5]], "relaxed_in": "r²SCAN", "starting_structure": "a measured one from the Crystallography Open Database"}, "ground_state": {"method": "r²SCAN", "program": "dft", "energy_above_hull_meV_per_atom": 0, "magnetic_order": "antiferromagnetic"}, "notes_on_the_results": {"notes": ["The free electrons' plasma energy is 3.82 eV (4.1 along a, 4.1 along b and 3.3 along c). The plasmon is given for light polarised in the direction in which the crystal conducts best. With the transitions between bands, the lowest plasmon lies at 3.11 eV, where that polarisation's ε₁ rises through zero and ε₂, with the free electrons' part, is 1.5.", "Up to 8 eV, the mean ε₂ of the transitions between bands has local peaks of 9.3 at 2.0 eV and 7.1 at 5.8 eV. For light polarised in the direction in which the crystal conducts best, the ε₂ of the transitions between bands is already over 1 at 0.3 eV, the lowest energy that is looked at, so no onset is given. But it falls under 1 higher up. Counting only energies below 5 eV, it stays there longest from 3.40 eV, and that stretch ends at 3.95 eV. It is over 1 at the plasmon, so no clear window, in which it would stay under 1, opens there.", "Between 0.5 and 5 eV, a small sphere of it in water absorbs with its most prominent peak at 2.74 eV, where its cross-section for each volume is 77 μm² per μm³ and ε is −2.1 + 2.9i. The sphere's plasmon needs ε₁ near −3.5 and a small ε₂.", "These are the figures of the magnetic order that is given, and can change much with that order. The plasma energy and colour can be far off if the moments are false. Correlation, which makes the electrons of a narrow f band heavier, is left out, so the real plasma energies are probably lower. Its magnetic order, with its orbitals, has less symmetry than the structure, and so adds to any difference between polarisations. Domains, or warmth, would average that part out. r²SCAN misplaces the f levels of Ce, so the transitions from or to them are unreliable.", "The order of its spins splits polarisations that the structure makes alike, so its contrast between polarisations and any hyperbolic range may owe something to that order, and aren't given as values."]}, "run_times": {"this_property": ["r²SCAN single point with independent-particle optics (8 atoms, 1,024 k-points, 103 empty bands, spin-polarised): 22 min on 16 vCPUs (AMD EPYC)."]}}